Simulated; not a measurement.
{"property": "adsorption energy", "adsorbate": "SiHCl3", "adsorbate_name": "trichlorosilane", "adsorbate_formula": "HCl3Si", "surface": "a free sheet of graphene", "series": ["Adsorption of the chlorosilanes on a free sheet of graphene, changing the number of Cl", "Adsorption of SiHCl3 on layered materials, changing the material"], "definition": "The energy of the slab with one adsorbate, less those of the relaxed clean slab and the free adsorbate, so that a negative one means binding. It has no zero-point, thermal or spin–orbit term.", "method": "Plane-wave PAW DFT in our DFT code, with a dipole correction and Gaussian smearing of 0.2 eV, extrapolated to none. r²SCAN+rVV10 relaxed the slabs at a cutoff of 570 eV with a shifted 3×3 mesh. rev-vdW-DF2 and RPBE-D3 are self-consistent single points on those structures, at 510 eV. D3 is the dftd3 library's, with zero damping for RPBE. VASP 6.6.1 repeated the main single points at 600 eV, from two starts of the spins and with a free moment. Its slabs had real-space projectors, and each of their starts began with a rough run in RPBE. The free adsorbate is in a box, at Γ with 0.01 eV of smearing. Our DFT code's cutoffs are the middle of a smooth edge, and its single points have its search for lower electronic states. The slab's runs have no spin.", "slab": "The sheet has the bulk crystal's lattice, and one atom is held so that it can't drift. Its cell has 50 C, and one adsorbate on one side, which is 0.77 per nm².", "search": "The learned potential PET-MAD with D3 and another learned potential proposed poses from 208 starts and 48 further moves. DFT took a few steps in 10 trials, and went on to relax 4. The search was for the whole molecule, and didn't look for its reactions, whose products may lie much lower. Starts were put in contact, so a barrier may lie between the gas and a structure here.", "known_errors": "Against 9 measured energies of hydrocarbons, N₂ and CO on graphite or graphene, r²SCAN+rVV10 passed our check. It missed them by 0.01 eV on average (3% of their mean), and changes between like cases by 0.02 eV (7%). The other methods' errors in the energies were 6% in rev-vdW-DF2 and 6% in RPBE-D3. None of those adsorbates had Cl or Si, so this case counts as unchecked. In 76 adsorptions of molecules on silicon and, less often, its oxide and nitride, mostly weak ones, the mean differences from our values corrected to CCSD(T) were 8% (0.05 eV) for r²SCAN+rVV10, 10% for rev-vdW-DF2, 12% for ωB97M-V, 15% for RPBE-D3 and 17% for HSE06-D3. In 70 random cases, two searches that were at least as thorough as this one differed by over 0.05 eV in five (by up to 1.2 eV, or about 50%), and in a sixth only one of them found a minimum with the molecule whole. So a lower structure is missed in a few per cent or more. In 25 cases, 1.3 to 2 times the area moved the energy by 0.02 eV on average (1%), and 0.19 at most. In 27 cases on nine crystalline faces, a slab half as thick again moved it by 0.01 eV on average (1%) and 0.08 at most, but on rutile TiO₂(110) the thickness moved it by up to 0.3 eV (12%).", "adsorption_energy_eV": {"r²SCAN+rVV10": -0.37, "rev-vdW-DF2": -0.36, "RPBE-D3": -0.35, "r²SCAN+rVV10 in VASP": -0.38}, "agreement": "The 3 functionals agree on the sign. They span 0.02 eV, or 5% of r²SCAN+rVV10's value.", "in_r²SCAN+rVV10": {"geometry": {"about": "A bond here is a distance within 0.4 Å of the sum of two covalent radii, or 0.3 Å with H.", "binding": "No atom of it is within bonding distance of the surface, and it has no ordinary hydrogen bond.", "pair_that_comes_nearest_to_a_bond_ang": {"adsorbate Cl to surface C": 3.49}, "height_of_its_lowest_Cl_over_the_outermost_C_ang": 3.38, "its_most_changed_bonds_free_and_adsorbed_ang": {"Si–H": [[1.466, 1.466]], "Si–Cl": [[2.03, 2.03], [2.03, 2.03], [2.03, 2.03]]}, "largest_move_in_the_slab_but_for_H_ang": {"C": 0.05}, "shortest_distance_to_its_periodic_images_ang": 8.96}, "parts_of_the_energy_eV": {"straining_the_slab": 0.0, "straining_the_adsorbate": 0.0, "joining_the_two_in_those_shapes": -0.37}, "rVV10's_term_within_the_whole_eV": -0.25, "bader_charges_e": {"net_on_the_adsorbate's_atoms": 0.0}, "dipole_of_the_free_adsorbate_debye": 0.76, "work_function_clean_and_covered_eV": [4.27, 4.08], "vibrations": {"about": "Harmonic and unscaled. The slab is fixed. Modes against the surface are rough, and those under 100 cm⁻¹ aren't listed.", "free_per_cm": [2303, 805, 803, 595, 593, 489, 250, 173, 173], "adsorbed_per_cm": [2300, 801, 800, 591, 590, 489, 247, 172, 172], "change_of_zero_point_energy_on_adsorption_eV": 0.01}, "other_relaxed_structures": [{"binding": "No atom of it is within bonding distance of the surface, and it has no ordinary hydrogen bond.", "energy_from_the_same_zero_eV": -0.34}], "structure": {"about": "In Å, from the slab's nearest atom, with z along the outward normal.", "cell_ang": [[12.274, 0.0, 0.0], [-6.137, 10.629, 0.0], [0.0, 0.0, 21.0]], "adsorbate": ["Si -2.36 1.37 4.06", "H -2.36 1.36 5.53", "Cl -2.29 3.28 3.39", "Cl -4.05 0.47 3.39", "Cl -0.74 0.35 3.39"], "nearest_atoms_of_the_slab": ["C 0.00 0.00 0.00", "C -4.91 0.00 0.00", "C -2.45 4.25 -0.01", "C -1.23 3.54 -0.01", "C -1.23 -0.71 0.01", "C -3.68 -0.71 0.00", "C -4.91 1.42 0.00", "C 0.00 1.42 0.00", "C -3.68 3.54 0.00", "C -1.23 2.13 -0.01", "C -2.45 0.00 0.00", "C -3.68 2.13 0.00", "C -2.45 1.42 0.00"]}}, "orbital_levels_from_the_vacuum_eV": {"about": "An empty level within 1.2 eV of the vacuum is left out.", "r²SCAN+rVV10": {"free_adsorbate": {"highest_filled": -8.33}}}, "runs_below": "They are those on the slab with its adsorbate, and any that ran out of memory. The references' had like inputs, and are left out with their warnings. The first steps were stopped after six on purpose, which our DFT code can call a failure.", "run_times": ["relaxations with a learned potential, and not DFT (55 atoms): 6 s on one shared H100.", "search for poses with the learned potential PET-MAD-S 1.6.0 and D3 (55 atoms): 828 s on 16 vCPUs (AMD EPYC).", "r²SCAN+rVV10 first steps from several poses in our DFT code, 3 runs (55 atoms): 269 to 776 s each on 8 vCPUs (AMD EPYC, Intel Xeon).", "r²SCAN+rVV10 relaxation in our DFT code, 3 runs (55 atoms): 46 to 279 s each on 8 vCPUs (AMD EPYC, Intel Xeon).", "r²SCAN+rVV10 forces at displaced structures, for vibrations, in our DFT code (55 atoms): 947 s on 8 vCPUs (AMD EPYC).", "r²SCAN+rVV10 single point in our DFT code, 4 runs (55 atoms): 35 to 79 s each on 8 vCPUs (AMD EPYC).", "rev-vdW-DF2 and RPBE single points in our DFT code (55 atoms): 92 s on 8 vCPUs (Intel Xeon)."]}